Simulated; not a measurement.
{"material": "amorphous SiO₂/largely crystalline HfO₂ with an oxide layer of 75% Na and 25% Mo", "family": "dipole layers between amorphous silica and largely crystalline hafnia", "design": {"dopant": "Na", "codopant": "Mo", "share": 25}, "added_cations_1e14_per_cm2": {"Mo": 1.81, "Na": 5.44}, "method": "Learned potentials made this structure. NEP89 quenched the two films, and PET-MAD relaxed them, and then, with every mass set to 25 u, melted the middle of the stack at 5000 K, held it at 3200 K for 4.5 ps, cooled it to 1400 K in 9 ps and then to 100 K, and relaxed it. r²SCAN at 500 eV (PAW, Γ point, dipole correction) then relaxed it for up to 12 steps, towards 0.12 eV/Å. Atoms tagged 0 stayed where the potentials put them, and those tagged 2 moved as one body. The undoped stacks' and crystalline oxides' values were calculated beforehand in the DFT code, with the same PAW files. A threshold shift is the vacuum step of a blank, which is the same stack with a layer of HfO₂, less this stack's.", "check_against_measurements": "This method missed its check: for six elements, differences between mean shifts were 0.32 V off, where 0.25 was allowed and predicting no change gives 0.44. That supports a large change's direction, and not its size. The other quantities are unchecked. No measured shift was compared for Mo. No measured shift was compared for Na.", "limits": "There is no silicon channel, gate metal or fixed charge, and the layer was put at the interface by hand. The potentials have no explicit long-range electrostatics. PET-MAD's energies favour large dipoles more than r²SCAN's do, so it probably exaggerates differences between layers. The slab's free faces can set its gap. The melt's height is fixed by an assumed volume for each oxide, which the added thickness mostly repeats.", "note": "This is one small glass. Its step scatters from glass to glass by 0.6 to 1.2 V, depending on the layer, so only the mean of many is a prediction. A state's shares are as the DFT code divides it among the atoms, and another division would give other shares.", "zero_of_the_shifts": "The blank only adds HfO₂ to HfO₂, which should shift nothing, yet its vacuum step lies 0.26 ± 0.05 V from that of the stack with no layer, for an unknown cause. So the zero of these shifts is unsure by about that much, and those from the blank were mostly more negative than the measured ones.", "threshold_shift_of_all_cells_V": {"mean": -1.388, "standard_error": 0.07, "cells": 127, "mean_from_the_stack_with_no_layer": -1.122}, "r2SCAN": {"vacuum_step_hafnia_less_silica_eV": -0.432, "slab_gap_eV": 3.026, "highest_filled_state_shares": {"Si": 0.05, "O": 0.94, "Hf": 0.0, "Na": 0.01, "Mo": 0.0}, "lowest_empty_state_shares": {"Si": 0.0, "O": 0.42, "Hf": 0.08, "Na": 0.01, "Mo": 0.49}, "threshold_shift_V": -0.835, "largest_force_left_eV_per_angstrom": 0.08, "dopants": {"Mo": {"effective_coordination_number": 3.88, "oxygen_bond_angstrom": 1.764, "share_of_its_oxygens_on_Si": 0.0, "share_of_its_oxygens_on_Hf": 0.5}, "Na": {"effective_coordination_number": 4.42, "oxygen_bond_angstrom": 2.35, "share_of_its_oxygens_on_Si": 0.43, "share_of_its_oxygens_on_Hf": 0.54}}, "Si_O_Si_bridges": 45, "oxygens_on_one_Si": 6, "O_O_bonds": 0}, "structure_from_the_learned_potentials": {"cell_angstrom": [10.5, 10.5, 29.0], "elements": "Si O Si O O O O O O Si O O Si O O O Si O O O Si O O O Si O O O O O Si O Si Si Si Si Si Si O O O O O Si Si O O O Si O O Si O Si Si O O Si O Si O O O O Si O O O O O Si O O O O Hf O O O O Hf O O Hf O Hf Hf O O O O O Hf O Hf O Hf O Hf Hf Hf O Hf O Hf O Hf O Hf O O Hf O O Hf O Hf O O O O O O Hf Hf Hf Hf O O O O Hf O O O O O O O O O Hf O O O O O Na O O O Na Na Mo Na Na Na O O O Mo", "tags": "11010110011110111000000011111010111100011100100100101001100110111001000112222112122212121111211211121212221122211211221112111221122222221111221211111111111111111", "positions_angstrom": [[9.201, 3.538, 12.687], [9.057, 1.929, 12.522], [9.562, 9.841, 6.604], [0.178, 8.1, 12.186], [8.583, 8.67, 5.996], [0.149, 3.936, 12.016], [4.464, 1.403, 12.041], [3.155, 3.699, 8.16], [9.185, 4.072, 5.9], [3.787, 5.53, 11.555], [2.833, 0.471, 10.075], [1.83, 1.794, 12.131], [7.804, 7.509, 9.731], [2.905, 9.26, 7.892], [3.842, 8.59, 10.258], [6.171, 3.486, 10.162], [2.666, 9.468, 9.485], [1.441, 1.63, 7.595], [7.373, 2.01, 6.079], [2.531, 6.176, 7.609], [7.741, 3.559, 6.531], [5.068, 5.57, 7.889], [2.299, 7.861, 5.669], [6.284, 1.317, 8.351], [3.096, 0.782, 11.693], [1.388, 3.14, 9.923], [9.407, 7.725, 9.907], [3.774, 3.685, 16.58], [9.616, 10.245, 10.968], [8.574, 0.166, 7.621], [6.855, 9.152, 12.288], [7.752, 3.458, 8.186], [3.853, 8.52, 11.882], [7.03, 2.474, 9.234], [6.718, 4.787, 10.98], [8.559, 0.874, 11.387], [7.122, 0.737, 7.094], [2.515, 6.272, 5.992], [0.587, 4.054, 7.615], [2.866, 9.722, 12.384], [7.194, 0.212, 12.002], [3.503, 5.682, 9.977], [2.121, 0.061, 5.691], [1.067, 1.28, 6.026], [8.19, 9.473, 15.026], [4.037, 5.784, 5.515], [10.129, 0.573, 5.692], [1.186, 8.935, 9.866], [3.575, 5.255, 8.444], [0.416, 9.106, 7.116], [5.378, 5.246, 11.819], [7.108, 8.424, 6.695], [9.727, 9.342, 15.576], [5.492, 5.781, 6.329], [1.964, 9.177, 6.566], [7.132, 8.361, 10.927], [5.299, 8.789, 12.638], [1.657, 3.068, 8.331], [7.347, 8.009, 8.255], [1.574, 3.262, 11.53], [7.328, 5.969, 10.038], [6.373, 9.893, 6.536], [3.438, 6.969, 12.274], [2.702, 4.384, 11.989], [10.365, 8.784, 10.811], [0.985, 2.749, 5.317], [1.237, 5.369, 5.444], [8.173, 1.776, 10.12], [6.233, 7.219, 6.063], [6.572, 4.59, 6.003], [0.334, 4.105, 6.014], [7.74, 8.753, 13.602], [6.624, 3.386, 15.617], [2.238, 8.115, 21.862], [0.475, 3.181, 23.678], [3.986, 7.001, 22.149], [5.732, 5.594, 21.663], [0.33, 1.617, 20.134], [4.059, 1.306, 19.924], [7.491, 0.374, 23.614], [6.046, 0.486, 19.583], [3.982, 3.185, 23.676], [0.481, 0.372, 23.62], [3.98, 1.75, 22.151], [8.588, 2.994, 17.125], [0.486, 6.998, 22.156], [9.341, 6.042, 19.359], [7.478, 3.184, 23.673], [1.446, 7.357, 15.746], [7.237, 8.765, 16.146], [3.153, 1.002, 17.49], [1.204, 4.633, 15.464], [9.229, 4.334, 23.251], [5.256, 0.94, 15.339], [5.421, 5.682, 19.585], [2.225, 0.338, 21.666], [9.348, 2.221, 18.879], [8.682, 5.857, 17.457], [7.142, 1.6, 16.46], [2.228, 4.333, 23.251], [1.914, 0.865, 19.231], [5.73, 2.866, 21.856], [10.025, 9.792, 17.548], [3.979, 5.625, 23.617], [0.476, 1.748, 22.149], [3.993, 8.433, 23.677], [7.214, 7.837, 17.905], [0.64, 6.584, 19.995], [5.732, 4.335, 23.245], [7.486, 8.434, 23.675], [5.737, 8.118, 21.854], [1.848, 4.76, 19.688], [2.116, 2.948, 18.771], [9.23, 5.594, 21.67], [4.165, 2.869, 18.354], [9.164, 8.194, 18.478], [9.24, 9.586, 23.246], [9.24, 8.116, 21.862], [3.878, 4.309, 19.828], [0.274, 1.244, 17.718], [5.608, 6.589, 17.691], [0.491, 8.43, 23.683], [1.264, 9.605, 18.59], [5.369, 4.952, 16.36], [8.331, 4.627, 15.868], [7.482, 1.75, 22.145], [5.739, 9.583, 23.246], [10.196, 4.18, 19.27], [7.388, 6.577, 19.858], [5.734, 0.341, 21.663], [7.478, 5.626, 23.623], [7.486, 7.001, 22.15], [3.983, 0.374, 23.619], [2.228, 2.862, 21.866], [9.235, 0.34, 21.659], [2.223, 5.59, 21.667], [6.271, 9.176, 18.976], [6.888, 5.862, 15.36], [4.04, 6.938, 20.083], [7.944, 4.301, 11.947], [0.48, 5.623, 23.628], [2.238, 9.583, 23.251], [5.816, 4.143, 18.216], [9.229, 2.868, 21.857], [7.58, 1.742, 19.995], [5.71, 1.468, 17.879], [4.04, 8.996, 16.193], [5.517, 7.733, 14.84], [3.889, 6.035, 15.359], [8.359, 0.478, 17.847], [9.223, 4.022, 14.205], [1.552, 2.498, 16.217], [1.054, 9.042, 13.998], [3.759, 0.182, 15.953], [6.04, 1.865, 13.361], [0.339, 6.097, 11.341], [2.414, 7.868, 19.026], [2.203, 5.761, 17.954], [2.396, 0.398, 14.908], [7.866, 0.558, 14.934], [2.218, 5.871, 16.109]]}, "structure_after_r2SCAN": {"cell_angstrom": [10.5, 10.5, 29.0], "elements": "Si O Si O O O O O O Si O O Si O O O Si O O O Si O O O Si O O O O O Si O Si Si Si Si Si Si O O O O O Si Si O O O Si O O Si O Si Si O O Si O Si O O O O Si O O O O O Si O O O O Hf O O O O Hf O O Hf O Hf Hf O O O O O Hf O Hf O Hf O Hf Hf Hf O Hf O Hf O Hf O Hf O O Hf O O Hf O Hf O O O O O O Hf Hf Hf Hf O O O O Hf O O O O O O O O O Hf O O O O O Na O O O Na Na Mo Na Na Na O O O Mo", "tags": "11010110011110111000000011111010111100011100100100101001100110111001000112222112122212121111211211121212221122211211221112111221122222221111221211111111111111111", "positions_angstrom": [[9.096, 3.405, 12.696], [8.965, 1.805, 12.531], [9.562, 9.841, 6.604], [0.151, 8.003, 12.178], [8.583, 8.67, 5.996], [0.063, 3.852, 12.091], [4.392, 1.342, 11.961], [3.155, 3.699, 8.16], [9.185, 4.072, 5.9], [3.723, 5.492, 11.562], [2.718, 0.424, 10.052], [1.762, 1.77, 12.099], [7.721, 7.457, 9.72], [2.905, 9.26, 7.892], [3.749, 8.535, 10.262], [6.135, 3.445, 10.148], [2.593, 9.417, 9.48], [1.441, 1.63, 7.595], [7.373, 2.01, 6.079], [2.531, 6.176, 7.609], [7.741, 3.559, 6.531], [5.068, 5.57, 7.889], [2.299, 7.861, 5.669], [6.284, 1.317, 8.351], [2.999, 0.744, 11.662], [1.342, 3.156, 9.919], [9.309, 7.646, 9.975], [3.322, 3.061, 16.537], [9.563, 10.149, 10.956], [8.574, 0.166, 7.621], [6.736, 9.017, 12.247], [7.752, 3.458, 8.186], [3.745, 8.485, 11.884], [7.03, 2.458, 9.236], [6.657, 4.74, 10.975], [8.49, 0.756, 11.384], [7.122, 0.737, 7.094], [2.515, 6.272, 5.992], [0.587, 4.054, 7.615], [2.764, 9.693, 12.362], [7.149, 0.069, 12.015], [3.508, 5.655, 9.98], [2.121, 0.061, 5.691], [1.067, 1.28, 6.026], [7.848, 8.992, 14.992], [4.037, 5.784, 5.515], [10.129, 0.573, 5.692], [1.111, 8.864, 9.818], [3.575, 5.255, 8.444], [0.416, 9.106, 7.116], [5.331, 5.204, 11.828], [7.108, 8.424, 6.695], [9.362, 8.861, 15.584], [5.492, 5.781, 6.329], [1.964, 9.177, 6.566], [6.933, 8.298, 10.836], [5.181, 8.762, 12.634], [1.657, 3.068, 8.331], [7.347, 8.009, 8.255], [1.504, 3.25, 11.534], [7.266, 5.913, 10.018], [6.373, 9.893, 6.536], [3.403, 6.923, 12.308], [2.654, 4.342, 11.999], [10.335, 8.695, 10.81], [0.985, 2.749, 5.317], [1.237, 5.369, 5.444], [8.128, 1.704, 10.134], [6.233, 7.219, 6.063], [6.572, 4.59, 6.003], [0.334, 4.105, 6.014], [7.619, 8.4, 13.469], [6.199, 2.858, 15.558], [1.716, 7.45, 21.826], [-0.047, 2.516, 23.641], [3.465, 6.336, 22.113], [5.211, 4.929, 21.627], [-0.161, 1.008, 20.101], [3.542, 0.669, 19.873], [6.969, -0.291, 23.578], [5.54, -0.178, 19.534], [3.461, 2.52, 23.64], [-0.04, -0.293, 23.584], [3.459, 1.085, 22.115], [8.126, 2.444, 17.106], [-0.035, 6.333, 22.12], [8.821, 5.443, 19.368], [6.957, 2.519, 23.637], [0.916, 6.795, 15.737], [6.854, 8.179, 16.002], [2.707, 0.312, 17.422], [0.784, 4.071, 15.433], [8.707, 3.669, 23.214], [4.832, 0.495, 15.299], [4.917, 5.088, 19.544], [1.703, -0.327, 21.629], [8.858, 1.623, 18.868], [8.127, 5.298, 17.464], [6.68, 1.063, 16.471], [1.707, 3.668, 23.214], [1.427, 0.267, 19.18], [5.209, 2.2, 21.819], [9.535, 9.198, 17.571], [3.458, 4.96, 23.581], [-0.045, 1.082, 22.112], [3.471, 7.768, 23.641], [6.747, 7.181, 17.746], [0.13, 5.956, 19.969], [5.21, 3.67, 23.208], [6.965, 7.769, 23.639], [5.216, 7.453, 21.818], [1.359, 4.134, 19.64], [1.626, 2.338, 18.685], [8.708, 4.929, 21.634], [3.695, 2.26, 18.316], [8.653, 7.589, 18.44], [8.718, 8.921, 23.21], [8.718, 7.45, 21.826], [3.378, 3.69, 19.777], [-0.212, 0.653, 17.704], [5.077, 6.005, 17.658], [-0.03, 7.766, 23.647], [0.772, 9.001, 18.574], [4.877, 4.377, 16.322], [7.855, 4.102, 15.862], [6.96, 1.085, 22.108], [5.218, 8.918, 23.21], [9.689, 3.582, 19.225], [6.867, 5.957, 19.837], [5.212, -0.324, 21.627], [6.956, 4.961, 23.586], [6.965, 6.336, 22.114], [3.462, -0.291, 23.583], [1.706, 2.197, 21.829], [8.714, -0.324, 21.623], [1.701, 4.924, 21.631], [5.821, 8.56, 18.814], [6.407, 5.355, 15.377], [3.516, 6.31, 20.049], [7.952, 4.278, 11.875], [-0.041, 4.958, 23.591], [1.716, 8.918, 23.215], [5.336, 3.552, 18.169], [8.707, 2.203, 21.821], [7.067, 1.093, 19.962], [5.244, 0.883, 17.875], [3.318, 8.588, 15.537], [5.023, 7.192, 14.654], [3.411, 5.495, 15.346], [7.877, -0.089, 17.803], [8.912, 3.829, 14.214], [1.004, 1.983, 16.244], [0.863, 8.651, 14.152], [3.243, -0.192, 15.738], [5.846, 1.52, 13.462], [-0.546, 6.011, 11.625], [1.82, 7.266, 19.17], [1.733, 5.18, 17.928], [1.923, 0.361, 14.768], [7.448, 0.061, 14.937], [1.741, 5.333, 16.091]]}, "run_times": ["melt and quench of 2 cells with the learned potential PET-MAD, 64 runs (161 atoms): 1,928 to 7,036 s each on 4 vCPUs (AMD EPYC, Intel Xeon).", "r²SCAN relaxation, 127 runs (161 atoms): 103 to 718 s each on 16 vCPUs (AMD EPYC, Intel Xeon).", "HSE06 single point, 4 runs (161 atoms): 745 to 790 s each on 16 vCPUs (AMD EPYC, Intel Xeon)."]}